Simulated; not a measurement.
{"formula": "Zn2V3O8", "space_group": "C2/m", "property": "infrared spectrum", "method": {"name": "r²SCAN+U (U = 1 eV on V), from the harmonic vibrations at Γ and the Born charges, with those charges from Berry phases, and with the electronic permittivity in HSE06", "program": "dft", "known_error": "In our tests of r²SCAN on 200 measured infrared and Raman lines of 41 crystals, half of the frequencies were within 1.6% and nine in ten within 7%, soft ones worst, but no intensity was compared with a measurement; none of those tests was on a magnet."}, "notes": ["In our tests HSE06's electronic permittivity was 5% below the measured one in MnO, and 7 to 25% below PBEsol+U's in four oxides.", "By symmetry, the optical modes are 10Ag + 8Bg, seen in Raman spectra alone; and 7Au + 11Bu, seen in infrared spectra alone.", "Only a few kinds of bond are examined in naming a mode's motion, so it may also stretch others.", "The magnetic order has less symmetry than the atoms, and the modes are averaged over its domains, so any splitting that it causes is left out.", "The lines are at their harmonic, transverse frequencies. Stability away from Γ wasn't calculated. Intensities are areas, averaged over directions and for a mole of the formula as it's written. A relative one has the largest as 100, and is null where symmetry forbids the line. Brackets give the direction of the field that is absorbed. Only the main shares of the kinetic energy are given.", "The remaining notes are on the crystal's structure and ground state.", "r²SCAN+U can choose the wrong magnetic order, or give one to a crystal that really has none.", "A U can give moments to a compound with one d electron that really has none, as it does the metal SrVO₃, and VO₂, whose ions really pair."], "caution": "Some of these results are doubtful; see the notes after them.", "structure": {"cell": {"a": 9.859, "b": 5.848, "c": 4.905, "beta": 102.15}, "sites": [["Zn", "4i", 0.2892, 0, 0.9081], ["V", "2a", 0, 0, 0], ["V", "4h", 0, 0.2655, 0.5], ["O", "4i", 0.0997, 0, 0.356], ["O", "4i", 0.3948, 0, 0.6152], ["O", "8j", 0.1189, 0.2281, 0.8552]], "relaxed_in": "r²SCAN+U (U = 1 eV on V)", "starting_structure": "a calculated one from the Alexandria database"}, "values": {"infrared_active_lines": 18, "strongest_line_cm-1": 294, "its_intensity_km_per_mol": 3521, "total_intensity_km_per_mol": 16198, "highest_polar_longitudinal_frequency_cm-1": 825, "lines": [{"frequency_cm-1": 127, "symmetry": "Ag", "relative_intensity": null, "raman_active": true, "kinetic_energy": "Zn 96%"}, {"frequency_cm-1": 131, "symmetry": "Bu (⊥ b)", "relative_intensity": 63, "raman_active": false, "kinetic_energy": "V 47%, O 28%, Zn 25%"}, {"frequency_cm-1": 132, "symmetry": "Bg", "relative_intensity": null, "raman_active": true, "kinetic_energy": "Zn 63%, V 35%"}, {"frequency_cm-1": 151, "symmetry": "Au (∥ b)", "relative_intensity": 0, "raman_active": false, "kinetic_energy": "Zn 60%, V 29%"}, {"frequency_cm-1": 160, "symmetry": "Bu (⊥ b)", "relative_intensity": 5, "raman_active": false, "kinetic_energy": "V 53%, Zn 36%"}, {"frequency_cm-1": 183, "symmetry": "Ag", "relative_intensity": null, "raman_active": true, "kinetic_energy": "Zn 87%"}, {"frequency_cm-1": 206, "symmetry": "Bu (⊥ b)", "relative_intensity": 9, "raman_active": false, "kinetic_energy": "Zn 42%, V 35%, O 24%"}, {"frequency_cm-1": 208, "symmetry": "Bg", "relative_intensity": null, "raman_active": true, "kinetic_energy": "V 82%"}, {"frequency_cm-1": 233, "symmetry": "Ag", "relative_intensity": null, "raman_active": true, "kinetic_energy": "O 88%"}, {"frequency_cm-1": 248, "symmetry": "Au (∥ b)", "relative_intensity": 0, "raman_active": false, "kinetic_energy": "V 86%"}, {"frequency_cm-1": 254, "symmetry": "Bg", "relative_intensity": null, "raman_active": true, "kinetic_energy": "O 97%"}, {"frequency_cm-1": 257, "symmetry": "Bu (⊥ b)", "relative_intensity": 83, "raman_active": false, "kinetic_energy": "O 67%, Zn 18%"}, {"frequency_cm-1": 294, "symmetry": "Au (∥ b)", "relative_intensity": 100, "raman_active": false, "kinetic_energy": "O 71%, V 29%", "motion": "stretches V–O"}, {"frequency_cm-1": 300, "symmetry": "Bg", "relative_intensity": null, "raman_active": true, "kinetic_energy": "V 62%, Zn 24%"}, {"frequency_cm-1": 315, "symmetry": "Au (∥ b)", "relative_intensity": 21, "raman_active": false, "kinetic_energy": "O 94%"}, {"frequency_cm-1": 356, "symmetry": "Bu (⊥ b)", "relative_intensity": 21, "raman_active": false, "kinetic_energy": "O 69%, V 22%"}, {"frequency_cm-1": 374, "symmetry": "Ag", "relative_intensity": null, "raman_active": true, "kinetic_energy": "V 58%, O 36%"}, {"frequency_cm-1": 375, "symmetry": "Bu (⊥ b)", "relative_intensity": 4, "raman_active": false, "kinetic_energy": "O 80%, V 19%"}, {"frequency_cm-1": 386, "symmetry": "Bg", "relative_intensity": null, "raman_active": true, "kinetic_energy": "O 96%", "motion": "stretches V–O"}, {"frequency_cm-1": 409, "symmetry": "Ag", "relative_intensity": null, "raman_active": true, "kinetic_energy": "O 91%"}, {"frequency_cm-1": 424, "symmetry": "Bg", "relative_intensity": null, "raman_active": true, "kinetic_energy": "O 94%", "motion": "stretches V–O"}, {"frequency_cm-1": 427, "symmetry": "Au (∥ b)", "relative_intensity": 19, "raman_active": false, "kinetic_energy": "O 98%", "motion": "stretches V–O"}, {"frequency_cm-1": 444, "symmetry": "Ag", "relative_intensity": null, "raman_active": true, "kinetic_energy": "O 98%"}, {"frequency_cm-1": 448, "symmetry": "Bu (⊥ b)", "relative_intensity": 7, "raman_active": false, "kinetic_energy": "V 69%, O 28%"}, {"frequency_cm-1": 479, "symmetry": "Au (∥ b)", "relative_intensity": 0, "raman_active": false, "kinetic_energy": "O 90%", "motion": "stretches V–O"}, {"frequency_cm-1": 482, "symmetry": "Bu (⊥ b)", "relative_intensity": 56, "raman_active": false, "kinetic_energy": "O 84%, V 15%", "motion": "stretches V–O"}, {"frequency_cm-1": 483, "symmetry": "Bg", "relative_intensity": null, "raman_active": true, "kinetic_energy": "O 96%", "motion": "stretches V–O"}, {"frequency_cm-1": 505, "symmetry": "Bu (⊥ b)", "relative_intensity": 23, "raman_active": false, "kinetic_energy": "O 84%, V 15%", "motion": "stretches V–O"}, {"frequency_cm-1": 541, "symmetry": "Ag", "relative_intensity": null, "raman_active": true, "kinetic_energy": "O 88%"}, {"frequency_cm-1": 593, "symmetry": "Bg", "relative_intensity": null, "raman_active": true, "kinetic_energy": "O 95%", "motion": "stretches V–O"}, {"frequency_cm-1": 621, "symmetry": "Ag", "relative_intensity": null, "raman_active": true, "kinetic_energy": "O 91%", "motion": "stretches V–O"}, {"frequency_cm-1": 627, "symmetry": "Au (∥ b)", "relative_intensity": 8, "raman_active": false, "kinetic_energy": "O 96%", "motion": "stretches V–O"}, {"frequency_cm-1": 633, "symmetry": "Bu (⊥ b)", "relative_intensity": 22, "raman_active": false, "kinetic_energy": "O 88%", "motion": "stretches V–O"}, {"frequency_cm-1": 694, "symmetry": "Ag", "relative_intensity": null, "raman_active": true, "kinetic_energy": "O 100%", "motion": "stretches V–O"}, {"frequency_cm-1": 701, "symmetry": "Bu (⊥ b)", "relative_intensity": 18, "raman_active": false, "kinetic_energy": "O 75%, V 25%", "motion": "stretches V–O"}, {"frequency_cm-1": 723, "symmetry": "Ag", "relative_intensity": null, "raman_active": true, "kinetic_energy": "O 95%", "motion": "stretches V–O"}]}, "ground_state": {"method": "r²SCAN+U", "program": "dft", "energy_above_hull_meV_per_atom": 46, "magnetic_order": "antiferromagnetic"}, "notes_on_the_results": {"notes": ["The second strongest line, at 257 cm⁻¹, is 83% as strong as the strongest, so a small error could make them change places.", "The Born charges, as means over directions and each element's atoms, are 2.60 for Zn, 4.97 for V and −2.52 for O. A line's dipole needn't follow from the mean Born charges, since their principal values run from 2.47 to 8.08 for V and from −3.93 to −1.22 for O.", "The remaining notes are on the crystal's structure and ground state.", "Another structure of this formula, one from the Materials Project in space group P31c, lies 18 meV per atom below the crystal."]}, "run_times": {"this_property": ["r²SCAN+U finite-difference Γ-point phonons with their ground state (26 atoms, 80 k-points, spin-polarised): 13 min on 16 vCPUs (AMD EPYC).", "r²SCAN+U single point with Berry-phase polarisation, 40 runs (26 atoms, 224 k-points, spin-polarised): 48 s to 7.6 min each on 16 vCPUs, summing to 76 min.", "HSE06 single point (26 atoms, 32 k-points, spin-polarised): 7.7 min on 16 vCPUs (AMD EPYC).", "HSE06 DFPT permittivity and Born charges with their ground state (26 atoms, 32 k-points, further k-points of its own for the field's response, spin-polarised): 24 min on 32 vCPUs (Intel Xeon).", "Together these used 39 vCPU-hours."]}}